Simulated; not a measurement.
{"formula": "V6Ga7", "space_group": "Cm", "property": "Bader charges", "method": {"name": "r²SCAN, with Bader's analysis of the density", "program": "our DFT code", "known_error": "In our tests on over 100 crystals, our DFT code's and VASP's mean charges of an element differed by 0.01 e in the median, and by about 0.3 e at most, in perchlorates, where our DFT code's match a calculation with all the electrons."}, "notes": ["Sites are numbered by element in the order of the structure's list, and are given only where an element's atoms differ by 0.05 e or more.", "A Bader charge is not an oxidation state: in a salt it's usually smaller, and in an alloy it also counts how the atoms share the space.", "Our own script averages the atoms' charges, and gives any maximum of the density on a bond between two like atoms of a non-metal or metalloid to those atoms.", "Electrons between the atoms, as in an electride, count as an atom's unless the density has a maximum there.", "The remaining notes are on the crystal's structure and ground state.", "r²SCAN can give a metal moments that are too large, or that the real one lacks, and can choose the wrong order."], "structure": {"cell": {"a": 9.154, "b": 12.812, "c": 7.819, "beta": 124.35}, "sites": [["V", "2a", 0, 0, 0], ["V", "2a", 0.0088, 0, 0.6618], ["V", "2a", 0.3268, 0, 0.6857], ["V", "2a", 0.4458, 0, 0.4361], ["V", "2a", 0.6479, 0, 0.3084], ["V", "2a", 0.66, 0, 0.8582], ["V", "4b", 0.2541, 0.3934, 0.6447], ["V", "4b", 0.3355, 0.3292, 0.0099], ["V", "4b", 0.4857, 0.1702, 0.647], ["Ga", "2a", 0.303, 0, 0.0274], ["Ga", "2a", 0.9226, 0, 0.2695], ["Ga", "4b", 0.0388, 0.3646, 0.0057], ["Ga", "4b", 0.0875, 0.1743, 0.9225], ["Ga", "4b", 0.1753, 0.1264, 0.322], ["Ga", "4b", 0.2088, 0.1868, 0.683], ["Ga", "4b", 0.3394, 0.33, 0.3923], ["Ga", "4b", 0.4767, 0.1813, 0.2917]], "relaxed_in": "r²SCAN", "starting_structure": "a calculated one from the Materials Project"}, "values": {"mean_charges_e": {"V": 0.5, "Ga": -0.43}, "charges_of_unlike_sites_e": {"V1": 0.52, "V2": 0.56, "V3": 0.55, "V4": 0.51, "V5": 0.49, "V6": 0.36, "V7": 0.43, "V8": 0.56, "V9": 0.49, "Ga1": -0.45, "Ga2": -0.51, "Ga3": -0.42, "Ga4": -0.48, "Ga5": -0.39, "Ga6": -0.49, "Ga7": -0.37, "Ga8": -0.35}, "mean_basin_volumes_Å3": {"V": 12.0, "Ga": 16.7}}, "ground_state": {"method": "r²SCAN", "program": "our DFT code", "energy_above_hull_meV_per_atom": 93, "magnetic_order": "ferrimagnetic"}, "run_times": {"this_property": ["Our DFT code, r²SCAN single point with Bader charges (26 atoms, 256 k-points, spin-polarised): 4.2 min on 16 vCPUs (AMD EPYC)."]}}